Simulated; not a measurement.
{"formula": "Ca3Ni6Sb5", "space_group": "Pmmn", "property": "Bader charges", "method": {"name": "r²SCAN, with Bader's analysis of the density", "program": "our DFT code", "known_error": "In our tests on over 100 crystals, our DFT code's and VASP's mean charges of an element differed by 0.01 e in the median, and by about 0.3 e at most, in perchlorates, where our DFT code's match a calculation with all the electrons."}, "notes": ["Sites are numbered by element in the order of the structure's list, and are given only where an element's atoms differ by 0.05 e or more.", "A Bader charge is not an oxidation state: in a salt it's usually smaller, and in an alloy it also counts how the atoms share the space.", "Our own script averages the atoms' charges, and gives any maximum of the density on a bond between two like atoms of a non-metal or metalloid to those atoms.", "Electrons between the atoms, as in an electride, count as an atom's unless the density has a maximum there.", "The values leave out spin–orbit coupling."], "structure": {"origin_choice": 2, "cell": {"a": 4.195, "b": 12.578, "c": 10.199}, "sites": [["Ca", "2a", 0.25, 0.25, 0.2463], ["Ca", "4e", 0.25, 0.5833, 0.2535], ["Ni", "2b", 0.25, 0.75, -0.0064], ["Ni", "2b", 0.25, 0.75, 0.5065], ["Ni", "4e", 0.25, 0.0818, 1.0037], ["Ni", "4e", 0.25, 0.57, 0.6148], ["Sb", "2a", 0.25, 0.25, 0.8709], ["Sb", "4e", 0.25, 0.1192, 0.5116], ["Sb", "4e", 0.25, 0.5809, 0.8611]], "relaxed_in": "r²SCAN", "starting_structure": "a calculated one from the Alexandria database"}, "values": {"mean_charges_e": {"Ca": 1.39, "Ni": -0.31, "Sb": -0.46}, "charges_of_unlike_sites_e": {"Ni1": -0.27, "Ni2": -0.28, "Ni3": -0.27, "Ni4": -0.39, "Sb1": -0.6, "Sb2": -0.41, "Sb3": -0.44}, "mean_basin_volumes_Å3": {"Ca": 13.6, "Ni": 15.7, "Sb": 26.8}}, "ground_state": {"method": "r²SCAN", "program": "our DFT code", "energy_above_hull_meV_per_atom": 7, "magnetic_order": "none"}, "run_times": {"this_property": ["Our DFT code, r²SCAN single point with Bader charges (28 atoms, 162 k-points): 90 s on 16 vCPUs (Intel Xeon)."]}}